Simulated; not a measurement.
{"formula": "CuCoIrO6", "space_group": "P-1", "property": "plasma frequency and Fermi velocity", "method": {"name": "r²SCAN+U (U = 3 eV on Cu and 2.3 eV on Co)", "program": "The DFT code and BoltzTraP2 26.3.1", "known_error": "In our tests on 28 metals, its plasma frequencies missed the measured ones by 13% in the median and were mostly too high, most of all in the magnets Fe and FeSn, at 1.7 and 2.6 times the measured."}, "notes": ["BoltzTraP2 interpolated the bands from 856 irreducible k-points. The sums over the Fermi surface are at 300 K, without spin–orbit coupling. The plasma frequency is Drude's, unscreened. All electrons are taken to have one mean free path λ, which isn't calculated. Correlations that make electrons heavier are left out.", "These figures depend on the U, and this method can leave a real Mott insulator metallic.", "These are the figures of the magnetic order that is given, and can change much with that order.", "The remaining notes are on the crystal's structure and ground state.", "The magnetic orders were compared without spin–orbit coupling, which is strong on Ir, and can change which is lowest.", "r²SCAN+U can choose the wrong magnetic order, or give one to a crystal that really has none.", "With a U, an order of the d orbitals can distort a crystal far more than it really does."], "caution": "The crystal's structure or ground state is in some doubt; see the notes after the results.", "values": {"plasma_frequency_eV": 0.67, "rms_fermi_velocity_1e5_m_per_s": 0.64, "resistivity_times_mean_free_path_1e-16_ohm_m2": 77.1, "lowest_plasma_frequency_eV": 0.48, "highest_plasma_frequency_eV": 0.89, "resistivity_times_mean_free_path_along_best_axis_1e-16_ohm_m2": 49.6, "resistivity_times_mean_free_path_along_worst_axis_1e-16_ohm_m2": 121}, "structure": {"cell": {"a": 4.853, "b": 4.877, "c": 8.659, "alpha": 92.13, "beta": 92.17, "gamma": 117.65}, "sites": [["Cu", "1a", 0, 0, 0], ["Cu", "1b", 0, 0, 0.5], ["Co", "2i", 0.3289, 0.6783, 0.2501], ["Ir", "2i", 0.3356, 0.6613, 0.7504], ["O", "2i", 0.0083, 0.6488, 0.8672], ["O", "2i", 0.011, 0.6671, 0.3717], ["O", "2i", 0.3368, 0.9924, 0.1282], ["O", "2i", 0.349, 0.9892, 0.6321], ["O", "2i", 0.3703, 0.383, 0.367], ["O", "2i", 0.3784, 0.3657, 0.8679]], "relaxed_in": "r²SCAN+U (U = 3 eV on Cu and 2.3 eV on Co)", "starting_structure": "a calculated one from the Alexandria database"}, "ground_state": {"method": "r²SCAN+U", "program": "dft", "energy_above_hull_meV_per_atom": 120, "magnetic_order": "antiferromagnetic"}, "notes_on_the_results": {"notes": ["The plasma frequency is 0.89 eV at 21° from [1−1−1], 0.57 at 15° from [101] and 0.48 at 22° from the normal to the ac plane, with a root mean square of 0.67. On their own k-mesh, these sums have 0.42 states per eV and atom at the Fermi level.", "The resistivity times λ is 49.6 × 10⁻¹⁶ Ω m² at 19° from [1−1−1], 95.6 at 18° from [101] and 121 at 23° from the normal to the ac plane, with a harmonic mean of 77.1.", "The remaining notes are on the crystal's structure and ground state.", "The crystal's structure is within 0.1 Å of space group C2/c.", "The crystal's relaxation began in space group P-31c with 18 atoms in the primitive cell, and didn't keep that symmetry.", "The crystal comes out as a metal with its U, which suits insulators: a U favours moments, and an order of charges or orbitals that would open a gap can be missed."]}, "run_times": {"this_property": ["r²SCAN+U single point with band energies, 10 runs (36 atoms, 250 k-points, spin-polarised): from 4.5 min (bands at 160 k-points) to 16 min (bands at 285 k-points) on 16 vCPUs, summing to 81 min.", "BoltzTraP2, band interpolation and Boltzmann transport, 3 runs (36 atoms, 20 bands): from 5 s (121 irreducible k-points) to 7 s (856 irreducible k-points) on 4 vCPUs (AMD EPYC), summing to 18 s.", "Together these used 22 vCPU-hours."]}}